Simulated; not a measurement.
{"material": "amorphous Sn₈Te₈₅S₇", "nominal_atomic_percent": {"S": 7.0, "Sn": 8.0, "Te": 85.0}, "how_its_cells_were_made": "A learned potential (a NEP) cooled 6 melts of about 100 atoms (starting temperature 1200 K) at 0.7 to 2.1 K/ps, under 0.3 GPa, and another, PET-MAD, annealed them. VASP, in r²SCAN+rVV10 without spin, then relaxed each glass's atoms and volume at 0 K. The melts were cooled under a load, which was chosen to bring six trial glasses near their measured densities. So fast a quench leaves more disorder than a real glass has, and the composition may really crystallise or unmix.", "cell": "Number 3 of 6. One cell's values scatter about the glass's.", "atoms_in_the_cell": {"S": 7, "Sn": 8, "Te": 85}, "structure": {"method": "A learned potential's quench, last relaxed in r²SCAN+rVV10 by our DFT code.", "cubic_cell_side_angstrom": 15.138, "positions_angstrom": {"S": [[14.92, 7.61, 11.62], [11.09, 12.55, 5.52], [0.78, 14.16, 4.03], [14.11, 12.48, 6.98], [0.9, 1.04, 7.22], [0.82, 10.63, 9.48], [13.15, 12.52, 10.52]], "Sn": [[9.93, 15.11, 6.13], [0.36, 13.24, 9.22], [13.93, 10.14, 11.02], [11.78, 12.1, 8.03], [8.79, 11.95, 4.34], [2.78, 9.82, 11.96], [13.4, 13.51, 4.71], [13.44, 7.54, 13.82]], "Te": [[8.72, 13.51, 10.7], [6.84, 12.34, 12.47], [9.46, 0.11, 14.4], [2.88, 12.73, 11.33], [11.85, 14.56, 2.18], [5.07, 6.47, 3.56], [2.16, 6.43, 13.2], [10.86, 13.84, 12.52], [5.14, 7.94, 1.15], [2.25, 0.03, 5.62], [12.98, 10.86, 0.86], [2.43, 7.66, 4.04], [1.34, 7.37, 8.04], [14.36, 11.04, 3.3], [3.05, 14.68, 13.9], [12.15, 5.17, 2.75], [6.13, 0.45, 4.84], [13.66, 1.81, 9.76], [4.8, 13.69, 3.27], [6.46, 3.02, 10.18], [13.16, 2.04, 3.25], [7.03, 9.96, 2.25], [9.25, 2.73, 13.19], [4.49, 10.4, 14.37], [14.47, 13.58, 12.98], [13.52, 6.3, 6.7], [14.84, 5.13, 1.87], [13.49, 1.3, 12.51], [0.38, 10.67, 13.42], [13.65, 8.62, 4.7], [3.83, 5.41, 0.14], [6.05, 10.01, 5.12], [9.15, 6.16, 0.26], [0.67, 3.66, 10.08], [6.31, 0.83, 0.32], [11.14, 14.8, 8.75], [2.63, 2.89, 3.8], [8.62, 9.38, 14.96], [10.42, 5.1, 9.16], [4.05, 2.88, 11.88], [9.3, 15.1, 3.24], [8.65, 9.39, 6.09], [8.71, 11.13, 8.39], [9.5, 5.75, 12.25], [12.28, 9.18, 8.63], [6.66, 6.04, 11.81], [2.65, 11.33, 1.18], [3.27, 5.53, 10.79], [5.7, 0.28, 9.49], [12.43, 5.0, 13.01], [5.65, 0.26, 12.55], [6.52, 13.19, 1.24], [10.71, 3.66, 0.36], [0.2, 7.64, 0.84], [7.59, 13.44, 6.66], [8.21, 6.03, 3.22], [8.71, 3.31, 3.47], [11.17, 4.64, 6.37], [2.72, 1.66, 9.63], [2.26, 4.73, 5.93], [11.69, 9.55, 12.91], [5.3, 9.01, 9.37], [4.55, 3.82, 8.0], [9.98, 9.28, 10.3], [3.66, 1.48, 0.76], [5.47, 3.02, 3.67], [15.13, 9.71, 7.16], [9.44, 2.52, 9.37], [8.73, 2.66, 6.46], [6.4, 5.64, 6.86], [7.4, 7.1, 9.0], [2.77, 12.52, 7.02], [12.7, 1.04, 5.8], [3.78, 8.5, 7.11], [14.79, 3.81, 6.4], [7.2, 9.51, 12.52], [10.59, 12.03, 1.47], [6.2, 4.36, 14.2], [0.49, 14.28, 0.35], [0.61, 2.87, 13.09], [4.56, 12.54, 9.13], [15.09, 1.92, 0.57], [3.08, 10.33, 3.74], [11.41, 7.56, 1.27], [13.26, 6.11, 10.46]]}}, "density": {"method": "The volume that VASP's r²SCAN+rVV10 gave after the learned potential's quench.", "known_error": "It was about 4% under the measured density in 32 chalcogenide glasses and films.", "g_per_cm3": 5.75}, "thermal_conductivity": {"method": "Calculated by the harmonic theory of Allen and Feldman, in r²SCAN+rVV10 without spin, by our plane-wave PAW DFT code. That relaxed the cell's atoms again at its volume, to 0.003 eV/Å, and found its force constants by perturbation theory, at 300 eV and Γ. They were interpolated to 4×4×4 wavevectors. The long-ranged forces of the Born charges are left out in this cell, where the filled and empty levels at that k-point, which may be a defect's, lie within 0.5 eV, and the levels there are smeared by 0.05 eV. A mode's diffusivity sums its couplings to the others by the heat flux, and we gave that sum's delta function a Gaussian's standard deviation of 0.27 meV, which is four spacings of the lower half of the modes. The modes have Bose–Einstein statistics, and the structure is frozen at every temperature. Anharmonicity, the long free paths of sound waves, any electrons' heat and a film's interfaces are left out.", "known_error": "It usually reads low, and it failed its check on changes. For about 35 chalcogenide glasses and films at room temperature, it gave a median of about 0.75 of the measured value, and 0.6 to 1.15 for eight in ten. Most bulk selenides read about 0.7, as did Ge₂Sb₂Te₅, the best-measured film, while one laboratory's films and two Te-rich glasses mostly read high. It followed the changes among bulk Ge–Ga–Se glasses, but among like tellurides it did worse than assuming none. Other temperatures are unchecked, and many such glasses soften or crystallise below 600 K.", "cautions": ["Some of these results are doubtful; see the notes after them."], "at_300_k_w_per_m_k": 0.147, "along_x_y_and_z_at_300_k_w_per_m_k": [0.138, 0.159, 0.144], "by_temperature_w_per_m_k": {"100 K": 0.138, "150 K": 0.144, "200 K": 0.146, "250 K": 0.147, "300 K": 0.147, "400 K": 0.148, "500 K": 0.148, "600 K": 0.148}, "notes_on_the_results": {"cautions": ["In this cell, some interpolated modes away from Γ are imaginary, and are left out."]}}, "notes_on_the_results": {"remarks": ["2 of the 6 melts showed Bragg peaks at first, and ended amorphous only when cooled again, faster."]}, "run_times": ["r²SCAN+rVV10 relaxation, perturbation theory and Allen–Feldman sums in our DFT code (100 atoms): 3,116 s on 16 vCPUs (AMD EPYC)."]}